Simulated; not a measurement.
{"formula": "SrGeO3", "space_group": "C2/c", "property": "surface energy and band edges", "of": {"face": "(1 1 -1)", "termination": "O, with GeO at 1.13 Å, O at 1.31 Å and 2 Sr at 1.67 Å beneath it as cut"}, "method": {"name": "r²SCAN on a slab", "program": "dft", "known_error": "In our r²SCAN tests on ten faces, ionisation energies were 0.8 eV too low on average and up to 1.7 (MgO and ZnO), and seven faces' affinities 0.4 eV off on average and up to 1.2; the surface energy is untested."}, "notes": ["The band edges are the crystal's own, and leave out the face's states in the gap.", "The cut isn't flat, but goes round some atoms.", "The cut breaks 14.6 Sr–O (2.46 to 2.74 Å) bonds per nm², for the two new faces together.", "The slab is bare and stoichiometric. A learned potential (PET-OMat) chose its cut and starting positions, from which r²SCAN relaxed it, with its middle held. A reconstruction may have been missed.", "The remaining notes are on the crystal's structure and ground state.", "The gap in r²SCAN is typically 20 to 30% too narrow, by our tests."], "values": {"surface_energy_J_per_m2": 0.75, "ionisation_energy_eV": 7.16, "electron_affinity_eV": 3.03, "gap_at_face_eV": 3.39, "filled_surface_states_above_valence_top_eV": 0.74, "tensile_surface_stress_averaged_over_directions_N_per_m": -0.1, "outer_atoms_move_out_from_slab_middle_A": {"O": -0.15}}, "structure": {"cell": {"a": 12.562, "b": 7.273, "c": 11.265, "beta": 111.34}, "sites": [["Sr", "4c", 0.25, 0.25, 0], ["Sr", "8f", 0.0858, 0.2437, 0.4993], ["Ge", "4e", 0, 0.8433, 0.25], ["Ge", "8f", 0.1295, 0.4525, 0.2463], ["O", "4e", 0, 0.3504, 0.25], ["O", "8f", 0.0506, 0.0612, 0.899], ["O", "8f", 0.1161, 0.3011, 0.7486], ["O", "8f", 0.1251, 0.4066, 0.0951], ["O", "8f", 0.2276, 0.4038, 0.3944]], "relaxed_in": "r²SCAN", "starting_structure": "a measured one from the Crystallography Open Database", "slab": {"atoms": 90, "thickness_A": 17.5, "surface_cell": {"a": 7.26, "b": 11.32, "gamma": 89.7}}}, "ground_state": {"method": "r²SCAN", "program": "dft", "energy_above_hull_meV_per_atom": 0, "magnetic_order": "none"}, "notes_on_the_results": {"notes": ["A calculation of the band edges in HSE06 failed."]}, "run_times": {"this_property": ["The learned potential PET-OMat, first guess at the structure, which DFT may not use (30 atoms): 11 s on 4 vCPUs (AMD EPYC).", "The learned potential PET-OMat, screening and relaxations of candidate slabs, 4 runs: from 3.5 min (at most 128 atoms, 1 face) to 16 min (at most 128 atoms, 12 faces) on 16 vCPUs (AMD EPYC), summing to 34 min.", "r²SCAN relaxation in a fixed cell, 6 runs (cell with vacuum): from 4.0 min (90 atoms, 6 k-points, 5 steps) to 34 min (180 atoms, 4 k-points, 6 steps) on 16 vCPUs, summing to 90 min.", "r²SCAN single point, 10 runs: from 21 s (60 atoms, 16 k-points) to 6.6 min (180 atoms, 4 k-points, cell with vacuum) on 16 vCPUs, summing to 19 min.", "r²SCAN single point, 2 runs (30 atoms, 30 k-points): 45 s each on 4 vCPUs (Intel Xeon).", "r²SCAN single point with band energies, 3 runs (cell with vacuum): from 3.5 min (90 atoms, 6 k-points, bands at 17 k-points) to 20 min (180 atoms, 4 k-points, bands at 14 k-points) on 16 vCPUs, summing to 38 min.", "r²SCAN single point with band energies, 2 runs (30 atoms, bands at 1 k-point): 23 s (15 k-points) and 28 s (18 k-points) on 4 vCPUs (Intel Xeon).", "HSE06 single point with band energies (30 atoms, 15 k-points, bands at 1 k-point): 3.4 min on 16 vCPUs (AMD EPYC).", "HSE06 single point, 2 runs (2 k-points, cell with vacuum): 24 min (90 atoms) and 32 min (120 atoms) on 32 vCPUs (AMD EPYC).", "HSE06 single point, unfinished (60 atoms, 4 k-points, cell with vacuum): 5.0 h on 16 vCPUs (AMD EPYC).", "Together these used 159 vCPU-hours.", "These runs were for 3 cuts of its faces together."]}}